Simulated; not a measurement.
{"formula": "RbAg2MnCl6", "space_group": "P-1", "property": "effective masses", "method": {"name": "r²SCAN+U+rVV10 without spin–orbit coupling or phonons, as the bare bands' conductivity masses, averaged over each edge's carriers at 300 K", "program": "The DFT code and BoltzTraP2 26.3.1"}, "notes": ["A carrier's mass is the harmonic mean over directions.", "The distance to the next band is the least at one k-point, among the states within 0.1 eV of the edge.", "The moments are held in their order, which a real crystal may have lost at 300 K. Another order, even of nearly the same energy, can halve or double a heavy mass.", "Values are capped at 50 mₑ. A heavier mass is only rough, and the interpolation's noise can make it far too light.", "These masses can depend strongly on the U, and with the same U two codes differed by a quarter in one of our tests. Real carriers in such a crystal may hop as small polarons, which are left out.", "The remaining notes are on the crystal's structure and ground state.", "In our tests on five chlorides and bromides, the gap in r²SCAN with a U was up to 1.5 eV too narrow.", "r²SCAN+U+rVV10 can choose the wrong magnetic order, or give one to a crystal that really has none."], "caution": "Some of these results are doubtful; see the notes after them.", "values": {"electron_mass_mₑ": 13, "electron_masses_by_direction_mₑ": {"at 9° from [1−10]": 5.1, "at 9° from [110]": 37, "at 2° from the normal to the ab plane": "over 50"}, "electron_density_of_states_mass_mₑ": 15, "effective_density_of_conduction_states_at_300_K_per_cm3": 1.4e+21, "distance_to_the_next_conduction_band_of_its_spin_eV": 3.62, "hole_mass_mₑ": 5.6, "hole_masses_by_direction_mₑ": {"at 4° from [1−10]": 2.2, "at 12° from [11−1]": 19, "at 17° from [111]": 46}, "hole_density_of_states_mass_mₑ": 6.8, "effective_density_of_valence_states_at_300_K_per_cm3": 4.5e+20, "distance_to_the_next_valence_band_of_its_spin_eV": 0.15}, "structure": {"cell": {"a": 6.485, "b": 6.472, "c": 8.51, "alpha": 88.1, "beta": 113.81, "gamma": 117.04}, "sites": [["Rb", "1a", 0, 0, 0], ["Ag", "2i", 0.3379, 0.1778, 0.5077], ["Mn", "1g", 0, 0.5, 0.5], ["Cl", "2i", 0.1674, 0.4232, 0.3014], ["Cl", "2i", 0.1542, 0.2568, 0.6987], ["Cl", "2i", 0.4425, 0.8722, 0.6756]], "relaxed_in": "r²SCAN+U+rVV10 (U = 1.7 eV on Mn)", "starting_structure": "a calculated one from the Alexandria database"}, "ground_state": {"method": "r²SCAN+U+rVV10", "program": "dft", "energy_above_hull_meV_per_atom": 62, "magnetic_order": "antiferromagnetic"}, "notes_on_the_results": {"notes": ["Electrons: 5.06 mₑ at 9° from [1−10], 37.2 at 9° from [110] and 540 at 2° from the normal to the ab plane, with a harmonic mean of 13.2. Their density-of-states mass, with all bands and valleys, is 14.6 mₑ. At the edge's own wavevector, the next band of its spin lies 4.04 eV higher. Among the states within 0.1 eV of the edge, that vertical distance falls to about 3.62 eV.", "The real crystal may be a metal, without these band edges.", "The magnetic cell is twice as large as the crystal's primitive cell. That folds the bands, so the next band can be the same one, brought from another wavevector.", "The remaining notes are on the crystal's structure and ground state.", "The crystal's relaxation moved far from the starting structure."], "on_the_method": {"known_error": "We have no test on magnets or on bands as narrow as its electrons' and holes', whose masses depend strongly on the functional and the U, and whose real carriers often hop as small polarons."}}, "run_times": {"this_property": ["r²SCAN+U+rVV10 single point with band energies, 6 runs (20 atoms, 180 k-points, spin-polarised): from 23 s (bands at 1 k-point) to 5.0 min (bands at 320 k-points) on 16 vCPUs, summing to 12 min.", "BoltzTraP2, band interpolation and Boltzmann transport (20 atoms, 12 bands, 577 irreducible k-points): 8 s on 4 vCPUs (Intel Xeon).", "Together these used 3.3 vCPU-hours."]}}